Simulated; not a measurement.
{"formula": "CoFeSb4O12", "space_group": "Cmmm", "property": "electronic permittivity and Born charges", "method": {"name": "HSE06 perturbation theory, with the ions held, on the structure from r²SCAN+U (U = 2.3 eV on Co and 2.5 eV on Fe), in its magnetic order and averaged over that order's domains", "program": "dft", "known_error": "In our tests of HSE06 on 15 magnetic insulators, beside four in which it gave no value or didn't finish, the electronic permittivity was typically 6% from the measured one, and no crystal's mean error was much over 10%, except in two compounds of Eu, whose values were 20 and 51% too high."}, "notes": ["The indices and the reflectance, at normal incidence, hold well below the gap and above the vibrations, and the polarisability is by Clausius and Mossotti's relation. A single permittivity is a mean over directions, and the single index and the reflectance follow from the mean electronic permittivity. The principal indices are listed lowest first, and the birefringence is their spread.", "Tensors have x along a and y in the plane of a and b, and a Born tensor is that of the atom at its site's listed position, with a row for each direction of the field. An element's sites are numbered in the structure's order.", "The structure's stability wasn't tested in HSE06.", "The values leave out spin–orbit coupling.", "The remaining notes are on the crystal's structure and ground state.", "In our tests on oxides, the gap in r²SCAN with a U missed measured ones by 0.5 eV on average, and was about as often too wide as too narrow.", "r²SCAN+U can choose the wrong magnetic order, or give one to a crystal that really has none."], "caution": "Some of these results are doubtful; see the notes after them.", "structure": {"cell": {"a": 6.613, "b": 6.622, "c": 9.358}, "sites": [["Co", "2a", 0, 0, 0], ["Fe", "2c", 0.5, 0, 0.5], ["Sb", "4k", 0, 0, 0.3315], ["Sb", "4l", 0, 0.5, 0.167], ["O", "4g", 0.3104, 0, 0], ["O", "4j", 0, 0.188, 0.5], ["O", "8n", 0, 0.1992, 0.1731], ["O", "8o", 0.3003, 0, 0.3251]], "relaxed_in": "r²SCAN+U (U = 2.3 eV on Co and 2.5 eV on Fe)", "starting_structure": "a guess, made by putting other elements into another crystal's structure, and relaxing or resizing it with learned potentials"}, "values": {"electronic_permittivity": 4.18, "refractive_index": 2.04, "principal_refractive_indices": [1.99, 2.018, 2.121], "birefringence": 0.131, "reflectance_below_the_gap": 0.118, "electronic_polarisability_Å3_per_formula_unit": 25.2, "electronic_permittivity_tensor": [[4.07, 0, 0], [0, 3.96, 0], [0, 0, 4.5]], "born_charges_e": [{"site": "Co", "mean": 2.23, "tensor": [[2.56, 0, 0], [0, 1.83, 0], [0, 0, 2.3]]}, {"site": "Fe", "mean": 2.23, "tensor": [[1.62, 0, 0], [0, 2.87, 0], [0, 0, 2.2]]}, {"site": "Sb1", "mean": 5.01, "tensor": [[5.39, 0, 0], [0, 4.4, 0], [0, 0, 5.23]]}, {"site": "Sb2", "mean": 5.04, "tensor": [[4.42, 0, 0], [0, 5.46, 0], [0, 0, 5.24]]}, {"site": "O1", "mean": -2.02, "tensor": [[-2.23, 0, 0], [0, -1.29, 0], [0, 0, -2.54]]}, {"site": "O2", "mean": -2.04, "tensor": [[-1.29, 0, 0], [0, -2.3, 0], [0, 0, -2.53]]}, {"site": "O3", "mean": -2.08, "tensor": [[-1.32, 0, 0], [0, -2.95, 0.38], [0, 0.25, -1.97]]}, {"site": "O4", "mean": -2.03, "tensor": [[-2.87, 0, 0.43], [0, -1.36, 0], [0.28, 0, -1.85]]}]}, "ground_state": {"method": "r²SCAN+U", "program": "dft", "energy_above_hull_meV_per_atom": 0, "magnetic_order": "antiferromagnetic"}, "notes_on_the_results": {"notes": ["Where the gap without exact exchange is narrow or closed, as it is here, HSE06's electronic permittivity can be far off.", "The remaining notes are on the crystal's structure and ground state.", "The ground state's band edges weren't searched for again with spin–orbit coupling, so its gap with that may be too wide."]}, "run_times": {"this_property": ["HSE06 single point (36 atoms, 24 k-points, spin-polarised): 29 min on 16 vCPUs (Intel Xeon).", "HSE06 DFPT permittivity and Born charges with their ground state (36 atoms, 24 k-points, spin-polarised): 2.7 h on 32 vCPUs (Intel Xeon).", "Together these used 95 vCPU-hours."]}}